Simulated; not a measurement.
{"formula": "Hf2TiS6", "space_group": "C2/m", "property": "point defect", "of": {"defect": "Al on Hf's site"}, "method": {"name": "r²SCAN+rVV10 supercell at one k-point, searched from several starting structures in PBEsol, corrected for its size, and set against HSE06's band edges", "program": "VASP 6.6.1, with our DFT code for the band edges and the permittivity, and pydefect 0.10.1 for the correction", "known_error": "Twenty-four acceptors' levels were 0.26 eV from measured ones on average, and mostly too deep; formation energies were 0.5 eV off for Schottky and Frenkel pairs, nearly all in halides, and a like calculation of neutral oxygen vacancies was 0.8 eV off."}, "notes": ["Charges from +1 to −1 were calculated, in a supercell of 54 atoms whose images lie 10.7 Å apart. There, at one mean-value k-point, away from Γ, VASP relaxed ten defect structures with PBEsol, and then, with r²SCAN+rVV10, the best at each charge that the defect held. A relaxation stops, often at its first step in the second functional, once it is predicted to gain under 4 meV more in the first or 8 meV in the second, and that gain is counted. One that runs out of steps may have up to 50 meV left. The size correction (after Kumagai and Oba) uses a static permittivity of 6 to over 200 by axis."], "caution": "The crystal's structure or ground state is in some doubt; see the notes after the results.", "values": {"host_band_gap_eV": 1.31, "stable_charges": [1, -1], "transition_levels": [{"charges": "+1/-1", "above_valence_band_eV": 0.11, "below_conduction_band_eV": 1.2}], "formation_energy_with_fermi_level_at_valence_band_top_eV": {"+1": 1.17, "-1": 1.39}, "formation_energy_with_fermi_level_in_mid_gap_eV": 0.74, "growth_for_these_energies": {"favours_the_defect": "most", "chemical_potentials_from_elements_at_0_K_eV": {"Al": -2.92, "Hf": -5.11}, "in_equilibrium_with": ["the phases into which the crystal would decompose, in its place", "solid HfS₂ from the Materials Project", "solid Al₂S₃ from the Materials Project", "solid HfS₃ from the Materials Project"]}}, "structure": {"cell": {"a": 13.21, "b": 3.564, "c": 8.495, "beta": 105.65}, "sites": [["Hf", "4i", 0.3342, 0, 0.6719], ["Ti", "2a", 0, 0, 0], ["S", "4i", 0.0262, 0, 0.2949], ["S", "4i", 0.306, 0, 0.3623], ["S", "4i", 0.3689, 0, 0.9778]], "relaxed_in": "r²SCAN+rVV10", "starting_structure": "a calculated one from the Alexandria database"}, "ground_state": {"method": "r²SCAN+rVV10", "program": "our DFT code", "energy_above_hull_meV_per_atom": 14, "magnetic_order": "none"}, "notes_on_the_results": {"notes": ["Aligned by the mean electrostatic potential, HSE06's valence-band top lies 0.28 eV below r²SCAN+rVV10's, and its conduction-band bottom 0.31 eV above r²SCAN+rVV10's, whose gap is 0.71 eV with the supercell's settings. These values leave out spin–orbit coupling, which hardly changes the ground state's gap. Unless it is said below, a deep level stays put while those edges move, so its depth changes by that edge's shift.", "The level (+1/−1) takes more than one electron at once (negative U), and there the charge 0 lies 0.11 eV higher by a hydrogen-like estimate.", "At a charge of −1, it has 6 S at 2.42 to 2.46 Å, where Hf had 6 S at 2.51 to 2.56 Å. At a charge of +1, it has 6 S at 2.28 to 2.54 Å, where Hf had 6 S at 2.51 to 2.56 Å, and lies 0.4 Å off the site, and two S have formed a bond of 2.19 Å.", "These energies put the crystal 14 meV per atom above its competing phases of other formulas, which is within the functional's error, so it is taken as level with them, which narrows the chemical potentials' range or fixes them.", "The level (+1/−1) lies so near the valence-band top that the charge +1 may not be stable. This Al has no valence electron left to give once the defect's charge is −1, so at +1 the further holes are on the host's atoms. Only the nearest neighbours are listed, so longer bonds may be left out.", "The remaining notes are on the crystal's structure and ground state.", "At its size, the gap in r²SCAN+rVV10 is typically 20 to 40% too narrow, by our tests, and can be under half the real one."]}, "run_times": {"this_property": ["Our DFT code, r²SCAN single point, 2 runs (9 atoms): 7 s (60 k-points) and 16 s (225 k-points) on 4 vCPUs (AMD EPYC).", "Our DFT code, r²SCAN single point with band energies (9 atoms, 120 k-points, bands at 206 k-points): 10 s on 16 vCPUs (AMD EPYC).", "Our DFT code, r²SCAN single point with band energies (9 atoms, 120 k-points, bands at 52 k-points): 15 s on 4 vCPUs (AMD EPYC).", "Our DFT code, HSE06 single point with band energies (9 atoms, 96 k-points, bands at 8 k-points): 60 min on 16 vCPUs (AMD EPYC).", "Our DFT code, r²SCAN single point with band energies (9 atoms, 135 k-points, bands at 4 k-points): 9 s on 4 vCPUs (AMD EPYC).", "Our DFT code, r²SCAN DFPT Γ-point phonons, permittivity and Born charges with their ground state (9 atoms, 225 k-points, further k-points of its own for the field's response): 67 s on 16 vCPUs (AMD EPYC).", "Our DFT code, r²SCAN DFPT Γ-point phonons with their ground state (9 atoms, 960 k-points): 1.7 min on 16 vCPUs (AMD EPYC).", "pydefect, finite-size charge corrections, 17 runs: 2 to 4 s each on 4 vCPUs (Intel Xeon), summing to 50 s.", "Its runs, timed or not, include those on the perfect crystal, and any on an element, but not those behind its hull of competing phases."]}}